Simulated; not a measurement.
{"layers_of": "Ir", "formula": "Ir", "series": "Only the coverage changes.", "face": "IrAl(110)", "about": "Part of a network of reactions for the thermal atomic layer deposition of IrAl on itself. The slab was cut from the crystal at rev-vdW-DF2's lattice (a = 3.006 Å), and is 6.5 Å thick, with its lowest 50% of atoms held and Al and Ir outermost. In rev-vdW-DF2 it had the lowest surface energy, by only 1 to 3%, of 8 endings of 5 low-index faces that aren't polar, each in its smallest cell, at chemical potentials midway between those of the film's equilibria with its two neighbouring solids. In rev-vdW-DF2's tests of this slab with Cl, CO and an adatom, a finer k-mesh than the energies' moved an energy of adsorption by up to 0.04 eV (2.2%), a wider cell (where the site was the same) by 0.02 eV (1.0%), and more held layers by 0.08 eV (4.1%), where the percentages are of those energies' mean size.", "method": "Plane-wave PAW DFT in our DFT code. rev-vdW-DF2 made the structures and vibrations, from starts that learned potentials proposed, and r²SCAN+rVV10, optB88-vdW and RPBE are single points on those structures. optB88-vdW is close kin to rev-vdW-DF2, so their agreement shows little. RPBE has no dispersion, so it binds large fragments too weakly, to the slab and to each other. A star marks what is adsorbed. Energies are electronic, with no zero-point energy unless they say so. PET-MAD ran with D3 dispersion. The slab is Al32Ir32, with its lowest 32 atoms held, in a cell of 1.02 nm² by 22.5 Å, with a dipole correction. Its k-mesh is 2×2 shifted for structures and 3×3 for energies, which are extrapolated from a Gaussian smearing of 0.2 eV. Each energy had a search for lower electronic states. rev-vdW-DF2's also tested for a magnet, and the other methods have spin only where it found one. Each layer is the lowest that was found with every copy whole and touching the slab, and with no atom of the slab over about 1.8 Å from its site. It has to repeat with the cell, so an order that doesn't fit is missed. Copies may not come within bonding distance, of about 1.25 single bonds, except by metal, Si or B atoms, or as bare P. Nothing here tests a layer against breaking up, or against a compound of the film.", "known_errors": ["Against 9 binding energies of H, O and small molecules on Ru, Rh and Ir, derived from measurements, the mean absolute error was 0.33 eV (29% of the mean size) in rev-vdW-DF2, 0.49 (43%) in r²SCAN+rVV10, 0.33 (29%) in optB88-vdW and 0.29 (25%) in RPBE. In rev-vdW-DF2, all of them were too strong. RPBE's error is mostly that of NH₃ and two alkanes, which it binds too weakly or not at all. In rev-vdW-DF2, 7 differences between them of over 0.2 eV (0.61 on average) were 25% off, and 100% had the right sign. So rev-vdW-DF2 missed our pass mark (0.2 eV and 25%, with differences under 50% off and 85% right in sign). Trends between faces are barely tested. No measured case had a halogen, a precursor or a large ligand, or was on Mo or a compound.", "Against the 7 densest layers seen in vacuum on Ru and Rh, the mean absolute error was 0.10 of a layer (17% of the mean size) in rev-vdW-DF2, 0.14 (23%) in r²SCAN+rVV10, 0.10 (17%) in optB88-vdW and 0.08 (14%) in RPBE. Ours end where one more molecule binds by under 30 kT, partly at assumed temperatures, and Cl's and Br's were 56% and 31% too dense in rev-vdW-DF2, though slow sticking may limit the measured ones. Against 2 measured falls of binding with coverage on Ru, the mean absolute error was 0.18 eV (41% of the mean size) in rev-vdW-DF2, 0.15 (34%) in r²SCAN+rVV10, 0.18 (40%) in optB88-vdW and 0.07 (16%) in RPBE. So rev-vdW-DF2 met our pass mark (20% in the layers, and 0.2 eV and 50% in the falls). No measured case was of a large ligand, or on Mo or a compound.", "For 42 random fragments and faces, a search twice as long from another seed differed by 0.010 eV a copy on average over 216 counts (4% of their mean change with coverage), and 0.24 at worst, where no atom of the slab had moved by over 0.8 Å. Where one had, it was 0.037 eV a copy on average over 69 counts (11% of their mean change with coverage), and 0.23 at worst.", "In 54 random cases with no spin in the narrower cells, VASP's r²SCAN+rVV10 gave the changes in a copy's mean energy with coverage within 0.011 eV of this program's on average (2.4% of their mean size), and 0.05 eV at worst."], "search": "At each count the learned potential PET-MAD began 64 to 112 relaxations, of ordered and random arrangements and of changes to the lowest. Another learned potential also ranked the lowest, with short anneals. DFT relaxed up to 4 of each count, and a lower one may exist.", "reaction": "Ir(solid) → Ir*", "how_to_read": "A further copy's energy is the mean for those added since the row before. Structures have z from the clean slab's highest atom. Only the last listed copy vibrates, with everything else still, and it needn't be a typical one.", "clean_face_in_rev-vdW-DF2": {"sides_Å": [[10.41, 0.0], [-3.47, 9.82]], "repeats_of_its_smallest_cell": 8, "work_function_eV": 5.22, "highest_atoms_Å": "Al 6.94 6.14 -2.25; Al 1.74 6.14 -2.25; Al 5.21 3.68 -2.25; Al 8.68 1.23 -2.25; Al 0.00 3.68 -2.25; Al 3.47 1.23 -2.25; Al 3.47 8.59 -2.25; Al -1.74 8.59 -2.25; Ir 4.34 6.14 -2.33; Ir -0.87 6.14 -2.33; Ir 2.60 3.68 -2.33; Ir 6.08 1.23 -2.33; Ir 7.81 3.68 -2.33; Ir 0.87 1.23 -2.33; Ir 0.87 8.59 -2.33; Ir 6.08 8.59 -2.33; Al 5.21 7.36 0.00; Al 0.00 7.36 0.00; Al 3.47 4.91 0.00; Al 6.94 2.45 0.00; Al -1.73 4.91 0.00; Al 1.74 2.45 0.00; Al 5.21 0.00 0.00; Al 0.00 0.00 0.00; Ir 6.08 4.91 -0.25; Ir 0.87 4.91 -0.25; Ir 4.34 2.45 -0.24; Ir 7.81 0.00 -0.24; Ir -0.87 2.45 -0.24; Ir 2.60 0.00 -0.24; Ir 2.60 7.36 -0.25; Ir -2.60 7.36 -0.25"}, "layers": [{"copies": 1, "per_nm²": 1.0, "each_further_copy_eV": {"rev-vdW-DF2": 1.71, "r²SCAN+rVV10": 1.82, "optB88-vdW": 1.55, "RPBE": 1.53, "range": "0.29 eV, 18% of their mean size (0.27 eV without RPBE)", "signs": "agree"}, "in_rev-vdW-DF2": {"copies_by_their_bonds": {"Ir to 2 Al and 2 Ir": 1}, "bonds_to_the_slab_Å": {"Ir–Al": "2.33 to 2.34", "Ir–Ir": "2.66 to 2.67"}, "mean_bader_charge_e": -1.11, "work_function_eV": 5.06, "largest_move_of_a_slab_atom_Å": 0.27, "the_last_copy's_wavenumbers_cm-1": "71 124 146", "structure_Å": "Ir 0.87 8.59 1.47"}}, {"copies": 4, "per_nm²": 3.9, "each_further_copy_eV": {"rev-vdW-DF2": 1.03, "r²SCAN+rVV10": 1.06, "optB88-vdW": 0.98, "RPBE": 0.9, "range": "0.16 eV, 16% of their mean size (0.08 eV without RPBE)", "signs": "agree"}, "mean_of_all_copies_eV": {"rev-vdW-DF2": 1.2, "r²SCAN+rVV10": 1.25, "optB88-vdW": 1.12, "RPBE": 1.06}, "in_rev-vdW-DF2": {"copies_by_their_bonds": {"Ir to 2 Al and 2 Ir": 4}, "bonds_to_the_slab_Å": {"Ir–Al": "2.41 to 2.68", "Ir–Ir": "2.52 to 2.70"}, "to_the_nearest_other_copy_Å": "2.60", "contacts_of_bonding_length_between_copies": {"Ir–Ir": 4}, "mean_bader_charge_e": -0.73, "work_function_eV": 5.13, "largest_move_of_a_slab_atom_Å": 0.32, "the_last_copy's_wavenumbers_cm-1": "83 127 148", "structure_Å": "Ir 0.87 1.22 1.58; Ir 6.08 1.22 1.58; Ir 3.48 1.22 1.66; Ir 8.68 1.22 1.66"}}, {"copies": 6, "per_nm²": 5.9, "each_further_copy_eV": {"rev-vdW-DF2": 1.04, "r²SCAN+rVV10": 1.17, "optB88-vdW": 0.93, "RPBE": 0.86, "range": "0.31 eV, 31% of their mean size (0.24 eV without RPBE)", "signs": "agree"}, "mean_of_all_copies_eV": {"rev-vdW-DF2": 1.14, "r²SCAN+rVV10": 1.22, "optB88-vdW": 1.06, "RPBE": 0.99}, "in_rev-vdW-DF2": {"copies_by_their_bonds": {"Ir to 2 Al and 2 Ir": 3, "Ir to 1 Al and 2 Ir": 2, "Ir to 2 Al and 1 Ir": 1}, "bonds_to_the_slab_Å": {"Ir–Al": "2.40 to 3.05", "Ir–Ir": "2.58 to 2.98"}, "to_the_nearest_other_copy_Å": "2.51 to 2.58", "contacts_of_bonding_length_between_copies": {"Ir–Ir": 8}, "mean_bader_charge_e": -0.58, "work_function_eV": 5.21, "largest_move_of_a_slab_atom_Å": 0.31, "the_last_copy_is_bonded": "Ir to 1 Al and 2 Ir", "the_last_copy's_wavenumbers_cm-1": "103 112 148", "structure_Å": "Ir 3.28 1.71 1.92; Ir 5.75 1.21 1.73; Ir 4.07 6.18 1.61; Ir 2.40 4.06 1.83; Ir 3.04 8.62 1.82; Ir 1.53 6.55 1.93"}}, {"copies": 8, "per_nm²": 7.8, "each_further_copy_eV": {"rev-vdW-DF2": -0.06, "r²SCAN+rVV10": -0.15, "optB88-vdW": -0.01, "RPBE": -0.08, "range": "0.14 eV, of values near zero (0.14 eV without RPBE)", "signs": "too near zero to tell"}, "mean_of_all_copies_eV": {"rev-vdW-DF2": 0.84, "r²SCAN+rVV10": 0.88, "optB88-vdW": 0.79, "RPBE": 0.72}, "in_rev-vdW-DF2": {"copies_by_their_bonds": {"Ir to 2 Al and 2 Ir": 4, "Ir to 1 Al and 2 Ir": 2, "Ir to 2 Al and 1 Ir": 2}, "bonds_to_the_slab_Å": {"Ir–Al": "2.42 to 3.00", "Ir–Ir": "2.62 to 2.87"}, "to_the_nearest_other_copy_Å": "2.55 to 2.60", "contacts_of_bonding_length_between_copies": {"Ir–Ir": 16}, "mean_bader_charge_e": -0.52, "work_function_eV": 5.41, "largest_move_of_a_slab_atom_Å": 0.33, "the_last_copy_is_bonded": "Ir to 2 Al and 1 Ir", "the_last_copy's_wavenumbers_cm-1": "109 120 153", "structure_Å": "Ir 3.22 1.68 1.92; Ir 5.86 1.28 1.67; Ir 4.12 6.19 1.67; Ir 4.80 3.69 1.86; Ir 2.27 4.11 1.92; Ir 3.07 8.60 1.86; Ir 1.49 6.59 1.92; Ir 0.54 9.02 1.92"}}, {"copies": 10, "per_nm²": 9.8, "each_further_copy_eV": {"rev-vdW-DF2": 0.38, "r²SCAN+rVV10": 0.4, "optB88-vdW": 0.3, "RPBE": 0.26, "range": "0.14 eV, 42% of their mean size (0.10 eV without RPBE)", "signs": "agree"}, "mean_of_all_copies_eV": {"rev-vdW-DF2": 0.75, "r²SCAN+rVV10": 0.78, "optB88-vdW": 0.69, "RPBE": 0.63}, "in_rev-vdW-DF2": {"copies_by_their_bonds": {"Ir to 1 Al and 2 Ir": 4, "Ir to 2 Al and 1 Ir": 3, "Ir to 2 Al and 2 Ir": 3}, "bonds_to_the_slab_Å": {"Ir–Al": "2.40 to 3.08", "Ir–Ir": "2.58 to 3.04"}, "to_the_nearest_other_copy_Å": "2.51 to 2.66", "contacts_of_bonding_length_between_copies": {"Ir–Ir": 21}, "mean_bader_charge_e": -0.49, "work_function_eV": 5.43, "largest_move_of_a_slab_atom_Å": 0.39, "the_last_copy_is_bonded": "Ir to 2 Al and 2 Ir", "the_last_copy's_wavenumbers_cm-1": "114 138 150", "structure_Å": "Ir 2.01 3.84 1.96; Ir 7.34 4.04 1.95; Ir 8.50 1.53 1.98; Ir 5.93 6.26 1.99; Ir 5.92 1.68 1.81; Ir 6.02 8.86 1.74; Ir 4.62 4.05 1.88; Ir 0.73 1.31 1.73; Ir -0.54 3.67 1.94; Ir 3.35 1.71 1.99"}}, {"copies": 12, "per_nm²": 11.7, "each_further_copy_eV": {"rev-vdW-DF2": -0.2, "r²SCAN+rVV10": -0.22, "optB88-vdW": -0.2, "RPBE": -0.24, "range": "0.04 eV, 19% of their mean size (0.02 eV without RPBE)", "signs": "agree"}, "mean_of_all_copies_eV": {"rev-vdW-DF2": 0.59, "r²SCAN+rVV10": 0.62, "optB88-vdW": 0.55, "RPBE": 0.48}, "in_rev-vdW-DF2": {"copies_by_their_bonds": {"Ir to 1 Al and 2 Ir": 6, "Ir to 2 Al and 1 Ir": 4, "Ir to 2 Al and 2 Ir": 2}, "bonds_to_the_slab_Å": {"Ir–Al": "2.45 to 2.89", "Ir–Ir": "2.61 to 3.03"}, "to_the_nearest_other_copy_Å": "2.56 to 2.67", "contacts_of_bonding_length_between_copies": {"Ir–Ir": 27}, "mean_bader_charge_e": -0.44, "work_function_eV": 5.48, "largest_move_of_a_slab_atom_Å": 0.31, "the_last_copy_is_bonded": "Ir to 1 Al and 2 Ir", "the_last_copy's_wavenumbers_cm-1": "114 133 148", "structure_Å": "Ir 8.43 3.00 2.09; Ir 3.57 8.11 2.02; Ir 0.94 8.34 1.73; Ir 3.14 3.46 1.98; Ir 7.38 5.34 2.00; Ir 0.49 3.75 2.02; Ir 4.73 5.71 1.98; Ir -0.61 6.15 1.73; Ir 2.05 5.91 1.96; Ir 4.37 1.07 2.00; Ir 6.92 0.86 2.09; Ir 5.80 3.26 1.92"}}, {"copies": 14, "per_nm²": 13.7, "each_further_copy_eV": {"rev-vdW-DF2": -0.17, "r²SCAN+rVV10": -0.26, "optB88-vdW": -0.21, "RPBE": -0.23, "range": "0.09 eV, 41% of their mean size (0.09 eV without RPBE)", "signs": "agree"}, "mean_of_all_copies_eV": {"rev-vdW-DF2": 0.48, "r²SCAN+rVV10": 0.49, "optB88-vdW": 0.44, "RPBE": 0.38}, "in_rev-vdW-DF2": {"copies_by_their_bonds": {"Ir to 2 Al and 1 Ir": 7, "Ir to 1 Al and 1 Ir": 4, "Ir to 1 Al and 2 Ir": 3}, "bonds_to_the_slab_Å": {"Ir–Al": "2.44 to 3.01", "Ir–Ir": "2.61 to 3.01"}, "to_the_nearest_other_copy_Å": "2.55 to 2.64", "contacts_of_bonding_length_between_copies": {"Ir–Ir": 35}, "mean_bader_charge_e": -0.43, "work_function_eV": 5.45, "largest_move_of_a_slab_atom_Å": 0.22, "the_last_copy_is_bonded": "Ir to 1 Al and 1 Ir", "the_last_copy's_wavenumbers_cm-1": "108 131 150", "structure_Å": "Ir 9.04 3.42 2.13; Ir 10.45 1.24 1.89; Ir 3.87 8.28 1.93; Ir 6.45 8.42 1.81; Ir 1.19 8.46 1.80; Ir 3.76 3.56 2.07; Ir 7.71 6.00 2.00; Ir 1.21 3.72 2.18; Ir 5.02 5.87 2.05; Ir -0.15 5.93 2.06; Ir 2.44 6.13 2.04; Ir 5.08 1.24 1.99; Ir 7.62 1.26 2.06; Ir 6.50 3.70 2.13"}}, {"copies": 16, "per_nm²": 15.6, "each_further_copy_eV": {"rev-vdW-DF2": -0.59, "r²SCAN+rVV10": -0.66, "optB88-vdW": -0.44, "RPBE": -0.46, "range": "0.22 eV, 41% of their mean size (0.22 eV without RPBE)", "signs": "agree"}, "mean_of_all_copies_eV": {"rev-vdW-DF2": 0.35, "r²SCAN+rVV10": 0.35, "optB88-vdW": 0.33, "RPBE": 0.28}, "in_rev-vdW-DF2": {"copies_by_their_bonds": {"Ir to 1 Al and 2 Ir": 4, "Ir to 2 Al and 2 Ir": 4, "Ir to 2 Al and 1 Ir": 4, "Ir to 1 Al and 1 Ir": 4}, "bonds_to_the_slab_Å": {"Ir–Al": "2.47 to 3.07", "Ir–Ir": "2.63 to 2.97"}, "to_the_nearest_other_copy_Å": "2.57 to 2.61", "contacts_of_bonding_length_between_copies": {"Ir–Ir": 44}, "mean_bader_charge_e": -0.39, "work_function_eV": 5.6, "largest_move_of_a_slab_atom_Å": 0.24, "the_last_copy_is_bonded": "Ir to 1 Al and 1 Ir", "the_last_copy's_wavenumbers_cm-1": "109 123 153", "structure_Å": "Ir 3.97 8.38 1.99; Ir 2.60 5.88 2.03; Ir 8.79 0.85 1.96; Ir -1.24 8.38 1.99; Ir 6.18 0.96 1.79; Ir 7.81 5.88 2.03; Ir 3.58 0.85 1.96; Ir -0.03 5.92 2.07; Ir 6.47 3.62 2.08; Ir 5.18 5.92 2.07; Ir 6.55 8.34 1.98; Ir 0.97 0.96 1.79; Ir 1.35 8.34 1.99; Ir 1.26 3.62 2.08; Ir 3.84 3.56 2.17; Ir 9.05 3.56 2.17"}}], "denser_layers": "With 17 copies PET-MAD's relaxations left no such layer: a copy rose out of contact with the slab (32 starts). DFT didn't try that count. So the last row is where the search ended, and a real layer may saturate before or after it.", "unevenness": "In rev-vdW-DF2 these counts lie above patches of a thinner and a denser layer: 4 (3.39 eV a cell), 6 (4.77 eV a cell), 8 (3.95 eV a cell), 10 (4.00 eV a cell), 12 (2.90 eV a cell), 14 (1.87 eV a cell). Either the copies gather into islands, or the cell or the search missed a lower arrangement.", "whether_the_methods_agree_on_further_copies": {"margin_eV": 0.05, "on_each_member's_sign": {"agree": 7, "disagree": 0, "too_close_to_tell": 1}, "on_each_pair's_order": {"agree": 26, "disagree": 0, "too_close_to_tell": 2}}, "run_times": ["a search for a fragment's layers with the learned potential PET-MAD (84 atoms): 1,103 s on 16 vCPUs (AMD EPYC).", "anneals by molecular dynamics, and relaxations with a learned potential, and not DFT, 8 runs (65 to 80 atoms): 94 to 145 s each on one shared H100.", "relaxations with a learned potential, and not DFT, 8 runs (65 to 80 atoms): 1 to 2 s each on one shared H100.", "rev-vdW-DF2 relaxation of a slab in our DFT code, 26 runs (64 to 80 atoms): 18 to 183 s each on 16 vCPUs (AMD EPYC).", "rev-vdW-DF2 single point on a slab in our DFT code, with a search for lower electronic states, 10 runs (64 to 80 atoms): 18 to 443 s each on 16 vCPUs (AMD EPYC, Intel Xeon).", "r²SCAN+rVV10 single point on a slab in our DFT code, with a search for lower electronic states, 9 runs (64 to 80 atoms): 67 to 191 s each on 16 vCPUs (AMD EPYC).", "optB88-vdW single point on a slab in our DFT code, with a search for lower electronic states, 9 runs (64 to 80 atoms): 24 to 66 s each on 16 vCPUs (AMD EPYC).", "RPBE single point on a slab in our DFT code, with a search for lower electronic states, 9 runs (64 to 80 atoms): 18 to 50 s each on 16 vCPUs (AMD EPYC, Intel Xeon).", "rev-vdW-DF2 force constants of an adsorbate by finite differences in our DFT code, 8 runs (65 to 80 atoms): 76 to 119 s each on 16 vCPUs (AMD EPYC)."]}